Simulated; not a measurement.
{"formula": "La2Ce3AcN6", "space_group": "C2/m", "property": "relaxed structure and formation energy", "method": {"name": "r²SCAN", "program": "dft", "known_error": "On compounds other than oxides and halides in our tests, it missed measured formation enthalpies by 0.06 eV per atom and volumes by 1.6% on average."}, "notes": ["A learned potential took the relaxation's first steps, and DFT finished it. No distortion of lower symmetry was looked for, except any that an order of spins or orbitals brings, so the crystal may be unstable against one.", "The values with spin–orbit coupling rest on a further run, with no atom moved and the spins started along c. All the others leave it out.", "The hull is built from a list of measured and predicted phases of these elements, in the same method. Most of those were relaxed by a learned potential and then loosely by DFT, which in a few left the potential's cell as it was.", "The states at the Fermi level are averaged over about 0.1 eV.", "A label such as Ce1 counts that element's sites, in the structure's order.", "The formation energy is relative to double hcp La, fcc Ce, fcc Ac and N₂ molecules.", "Our list of phases has no other structure of this formula, so none was compared.", "r²SCAN leaves the 4f electron of trivalent Ce at the Fermi level, which can make an insulator a metal. A partly filled 4f shell has several states in r²SCAN, and a calculation can end in one that is up to 0.1 eV per atom above the lowest.", "Actinium has no stable isotope, so this crystal is radioactive.", "r²SCAN can give a metal moments that are too large, or that the real one lacks, and can choose the wrong order.", "The moment on Ce is the spin alone, without the orbital moment, which opposes the spin and is usually larger."], "caution": "Some of these results are doubtful; see the notes after them.", "structure": {"cell": {"a": 16.097, "b": 3.674, "c": 7.389, "beta": 103.64}, "sites": [["La", "4i", 0.3321, 0, 0.164], ["Ce", "2a", 0, 0, 0], ["Ce", "4i", 0.3314, 0, 0.6677], ["Ac", "2c", 0, 0, 0.5], ["N", "4i", 0.1639, 0, 0.0924], ["N", "4i", 0.1742, 0, 0.5754], ["N", "4i", 0.4961, 0, 0.7703]], "relaxed_in": "r²SCAN", "before_relaxation": {"source": "a calculated one from the Alexandria database", "space_group": "C2/m", "cell": {"a": 16.05, "b": 3.661, "c": 7.368, "beta": 103.85}, "sites": [["La", "4i", 0.332, 0, 0.1643], ["Ce", "2a", 0, 0, 0], ["Ce", "4i", 0.3316, 0, 0.6679], ["Ac", "2c", 0, 0, 0.5], ["N", "4i", 0.1628, 0, 0.0961], ["N", "4i", 0.1757, 0, 0.5714], ["N", "4i", 0.4937, 0, 0.7728]]}}, "values": {"formation_energy_eV_per_atom": -1.566, "energy_above_hull_meV_per_atom": 12, "cohesive_energy_eV_per_atom": 5.9, "band_gap_eV": 0.0, "states_at_fermi_level_per_eV_per_atom": 0.59, "unenhanced_sommerfeld_coefficient_mJ_per_K2_per_mol_of_atoms": 1.39, "density_g_per_cm3": 7.89, "volume_Å3_per_atom": 17.69, "magnetic_order": "antiferromagnetic", "kind_of_order_is_decided_in_this_method": false, "net_moment_μB_per_formula_unit": 0.0, "formation_energy_with_spin_orbit_eV_per_atom": -1.57, "band_gap_with_spin_orbit_eV": 0.0, "states_at_fermi_level_with_spin_orbit_per_eV_per_atom": 0.59, "dimensions_of_bonding": 3, "is_polar": false, "nearest_neighbours_Å": {"Ce–N": 2.46, "La–N": 2.63, "Ac–N": 2.72}, "neighbours": {"La": "6 N at 2.63 to 2.69 Å, 4 La (2 at 3.63 and 2 at 3.67 Å), 6 Ce (3 at 3.66, 2 at 3.70 and 1 at 3.72 Å) and 2 Ac at 3.70 Å [LaN₆ octahedron, angles 86 to 95°]", "Ce1 and Ce2": "6 N at 2.46 to 2.58 Å, 6 Ce at 3.65 to 3.69 Å, 2 Ac at 3.69 to 3.72 Å and 4 La at 3.66 to 3.72 Å [CeN₆ octahedron, angles 85 to 95°]", "Ac": "6 N (4 at 2.72 and 2 at 2.73 Å), 2 Ac at 3.67 Å, 6 Ce (2 at 3.69 and 4 at 3.72 Å) and 4 La at 3.70 Å [AcN₆ octahedron, angles 85 to 95°]", "N1": "3 Ce (2 at 2.54 and 1 at 2.56 Å) and 3 La (1 at 2.63 and 2 at 2.65 Å)", "N2": "3 Ce (1 at 2.46 and 2 at 2.56 Å), 2 La at 2.68 Å and 1 Ac at 2.73 Å", "N3": "3 Ce (2 at 2.49 and 1 at 2.58 Å), 1 La at 2.69 Å and 2 Ac at 2.72 Å"}, "lowest_mixture_of_other_formulas": [{"formula": "LaCeN2", "space_group": "R-3m", "share_of_atoms": 0.667, "formation_energy_eV_per_atom": -1.619, "structure_is_from": "the Materials Project"}, {"formula": "AcN", "space_group": "P6_3mc", "share_of_atoms": 0.167, "formation_energy_eV_per_atom": -1.291, "structure_is_from": "the Materials Project"}, {"formula": "CeN", "space_group": "Fm-3m", "share_of_atoms": 0.167, "formation_energy_eV_per_atom": -1.7, "structure_is_from": "the Materials Project"}], "energy_above_that_mixture_meV_per_atom": 12}, "notes_on_the_results": {"notes": ["Through its 6 N, La shares edges with 4 La, 6 Ce and 2 Ac, and corners with 6 Ce. Through its 6 N, Ce1 shares edges with 4 La, 6 Ce and 2 Ac, and corners with 2 La and 4 Ac. Through its 6 N, Ce2 shares edges with 4 La, 6 Ce and 2 Ac, and corners with 5 La and 1 Ac. Through its 6 N, Ac shares edges with 4 La, 6 Ce and 2 Ac, and corners with 6 Ce.", "The magnetic order is undecided, since the lowest states are too close to rank with confidence."]}, "run_times": {"relaxation_and_ground_state": ["The learned potential PET-MAD, first guess at the structure, which DFT may not use (12 atoms): 9 s on 4 vCPUs (Intel Xeon).", "r²SCAN single point, 2 runs (12 atoms): 55 s (160 k-points, light settings) and 2.2 min (60 k-points, spin-polarised) on 4 vCPUs (Intel Xeon).", "r²SCAN single point, 18 runs (spin-polarised): from 35 s (12 atoms, 160 k-points, light settings) to 7.3 min (48 atoms, 72 k-points, light settings) on 16 vCPUs, summing to 36 min.", "r²SCAN relaxation (12 atoms, 200 k-points, spin-polarised, 9 steps): 9.7 min on 16 vCPUs (Intel Xeon).", "r²SCAN single point with band energies (24 atoms, 225 k-points, bands at 168 k-points, spin-polarised): 5.3 min on 16 vCPUs (Intel Xeon).", "r²SCAN single point with density of states (24 atoms, 54 k-points, 432-point k-mesh for the density of states, spin-polarised): 2.5 min on 16 vCPUs (Intel Xeon).", "r²SCAN+SOC single point with density of states (24 atoms, 54 k-points, 432-point k-mesh for the density of states): 40 min on 16 vCPUs (Intel Xeon).", "Together these used 25 vCPU-hours."]}}